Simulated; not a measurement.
{"formula": "Ti15TaO32", "space_group": "P-4m2", "property": "surface energy and work function", "of": {"face": "(1 0 0)", "terminations": ["Ti4O8, with Ti4O8 at 1.89 Å and Ti4O8 at 3.79 Å beneath it as cut", "Ti3TaO8, with Ti4O8 at 1.91 Å beneath it as cut"]}, "method": {"name": "r²SCAN+U (U = 1.4 eV on Ti) on a slab", "program": "dft", "known_error": "In our r²SCAN tests, work functions were 0.2 eV too low on average and up to 0.7 (37 faces of 16 crystals), and five elements' mean surface energies within 21% of measurement; compounds' are untested. No slab in those tests had a U."}, "notes": ["The surface stress is rough: in our test on one face of a metal, it went from 0.8 to 1.9 N/m with the mesh and the thickness.", "The cut breaks 9.6 Ti–O (1.93 to 1.99 Å) and 1.4 Ta–O (1.95 Å) bonds per nm², for the two new faces together.", "The slab's two sides differ, so its energy and stress are their means, and any pair of numbers is in the order of the terminations.", "With a U, the d or f electrons at a face may have several states, and no other was sought.", "The slab is bare and stoichiometric. A learned potential (PET-OMat) chose its cut and starting positions, from which r²SCAN+U relaxed it, with its middle held. A reconstruction may have been missed, and no other thickness was tried.", "The values leave out spin–orbit coupling."], "caution": "The crystal's structure or ground state is in some doubt; see the notes after the results.", "values": {"mean_surface_energy_J_per_m2": 0.95, "work_function_eV": [4.15, 3.69], "mean_tensile_surface_stress_averaged_over_directions_N_per_m": 2.3, "outer_atoms_move_out_from_slab_middle_A": [{"O": {"least": -0.01, "greatest": 0.22}, "Ti": -0.09}, {"Ti": -0.1, "Ta": -0.07, "O": {"least": -0.01, "greatest": 0.3}}]}, "structure": {"cell": {"a": 7.603, "c": 9.606}, "sites": [["Ti", "1a", 0, 0, 0], ["Ti", "2g", 0, 0.5, 0.0017], ["Ti", "4i", 0.2478, 0.2478, 0.5], ["Ti", "4j", 0.2492, 0, 0.7506], ["Ti", "4k", 0.2456, 0.5, 0.7428], ["Ta", "1b", 0.5, 0.5, 0], ["O", "2e", 0, 0, 0.207], ["O", "2f", 0.5, 0.5, 0.2091], ["O", "2g", 0, 0.5, 0.2064], ["O", "2g", 0, 0.5, 0.7915], ["O", "4j", 0.2495, 0, 0.5425], ["O", "4j", 0.2504, 0, 0.9575], ["O", "4k", 0.2491, 0.5, 0.9565], ["O", "4k", 0.2489, 0.5, 0.5418], ["O", "8l", 0.2498, 0.2497, 0.7068]], "relaxed_in": "r²SCAN+U (U = 1.4 eV on Ti)", "starting_structure": "a guess, made by putting other elements into another crystal's structure, and relaxing or resizing it with learned potentials", "slab": {"atoms": 96, "thickness_A": 15.2, "surface_cell": {"a": 7.6, "b": 9.61, "gamma": 90.0}}}, "ground_state": {"method": "r²SCAN+U", "program": "dft", "energy_above_hull_meV_per_atom": 1, "magnetic_order": "none"}, "notes_on_the_results": {"notes": ["Another cut of this face gives 0.91 J/m², as the mean of its two sides.", "The remaining notes are on the crystal's structure and ground state.", "The ground state's Fermi level lies about 0.4 eV above a gap of about 2.8 eV, with 1 electron between them for every 48 atoms. A functional without exact exchange, or a high symmetry, can spread out a carrier that the real crystal traps.", "The crystal comes out as a metal with its U, which suits insulators: a U favours moments, and an order of charges or orbitals that would open a gap can be missed."]}, "run_times": {"this_property": ["The learned potential PET-OMat, first guess at the structure, which DFT may not use (48 atoms): 13 s on 4 vCPUs (AMD EPYC).", "The learned potential PET-OMat, screening and relaxations of candidate slabs, 4 runs: from 94 s (at most 112 atoms, 1 face) to 6.8 min (at most 200 atoms, 8 faces) on 16 vCPUs (Intel Xeon), summing to 13 min.", "r²SCAN+U relaxation in a fixed cell, 4 runs (cell with vacuum): from 19 min (96 atoms, 20 k-points, 5 steps) to 53 min (144 atoms, 10 k-points, 6 steps) on 32 vCPUs, summing to 2.2 h.", "r²SCAN+U relaxation in a fixed cell (96 atoms, 25 k-points, cell with vacuum, 9 steps): 28 min on 16 vCPUs (AMD EPYC).", "r²SCAN+U single point, 6 runs: from 4.3 min (48 atoms, 456 k-points) to 22 min (96 atoms, 64 k-points, cell with vacuum) on 32 vCPUs, summing to 83 min.", "r²SCAN+U single point, 2 runs (48 atoms): 93 s (448 k-points) and 7.2 min (432 k-points) on 16 vCPUs (AMD EPYC).", "Together these used 129 vCPU-hours.", "These runs were for 5 cuts of its faces together."]}}